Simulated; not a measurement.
{"material": "VPd₂ on Ge(111)", "family": "metallic compounds on silicon and germanium", "design": {"semiconductor": "Ge", "face": "(111)", "contact": "VPd2"}, "name": "VPd₂ on Ge(111)", "semiconductor": "Ge", "semiconductor_face": "(111)", "contact": "VPd2", "contact_structure": "relaxed from COD 1523676", "contact_space_group": "Immm", "spin": "none, so any magnetic order is left out", "terminating_element": null, "segregated_element": null, "method": "Periodic cells of alternating semiconductor and contact, each with two interfaces and its own orientation of the contact, which takes the strain. The learned potential PET-MAD chose each cell's endings and arrangement. Our DFT code then relaxed all but the semiconductor's middle in r²SCAN (PAW, 480 eV). A barrier joins r²SCAN's Fermi level to the bulk's HSE06 band edges through the electrostatic potential in that middle, with spin–orbit coupling in the valence edge. It and the interface energy are means of the cell's two interfaces. The interface energy is against the bulk semiconductor and the strained contact, whose strain energy is the learned potential's, at the chemical potentials given, which are in the middle of any range that is left free, and against the pure element for any added atoms. That with no reservoir has each cell at the potentials that favour it least, of those that the two crystals allow. A relaxation has settled once its forces are under 0.12 eV/Å and the next step promises under 0.03 eV, or once they are under 0.35 eV/Å and two steps have gained under 0.03 eV.", "check_against_measurements": {"summary": "This method failed its comparison with measurements on such contacts. Against published barriers of 12 compound contacts on Si and Ge, half of them sputtered nitrides and most with one reading, it was 0.30 eV off (root mean square). The difference between two contacts was 0.36 eV off, which is worse than the 0.26 eV of predicting none, and had the right sign in only 7 of 18 pairs that differ by 0.2 eV or more. Three of the nitrides, including the worst miss, had an amorphous layer at the interface, which the calculation lacks, but it fails without them too. SiGe and interface energies are unchecked. So these values are this method's, and aren't known to be a real contact's.", "properties": {}}, "known_limit": "In the comparison with measurements, six of the seven contacts on Ge whose electron barriers were calculated under 0.35 eV measure 0.49 to 0.60 eV. So a low calculated electron barrier on Ge, or a high one for holes, is probably not a real contact's.", "notes": ["every interface is clean and at 0 K; the search lets the outer 3 to 4 Å of each crystal mix, which for a reactive metal can take up most or all of the contact, as that may be only 11 Å thick", "the search is short and can miss the lowest arrangement, and the barriers have no image lowering or band bending", "the k-mesh is shifted to leave out the zone's centre, so states at a band's very edge aren't sampled; a negative barrier means that the Fermi level lies in the band, and its size is rough", "VASP supplied the band edges' small steps from the k-mesh to the true extrema, and the spin–orbit shift"], "caution": "Some of these results are doubtful; see the notes after them.", "electron_barrier_eV": 0.67, "hole_barrier_eV": -0.02, "hse06_band_gap_eV": 0.65, "interface_energy_J_per_m2": 0.1, "interface_energy_with_no_reservoir_J_per_m2": 0.43, "values_are": "means over the cells", "cells_without_a_result": 0, "barrier_standard_error_eV": 0.07, "barrier_standard_error_is": "from the 0.14 eV by which such a contact's cells usually scatter", "chemical_potentials_against_the_elements_eV": {"Ge": 0.0, "V": -0.42, "Pd": -0.21}, "cells": [{"contact_face": "(011)", "contact_strains_percent": [1.3, -2.4], "area_angstrom2": 97.6, "formula": "Ge103Pd68V24", "electron_barrier_eV": 0.71, "hole_barrier_eV": -0.06, "interface_energy_J_per_m2": -0.04, "depth_of_the_deepest_atom_whose_bonding_differs_from_the_bulks_angstrom": 4.1, "k_mesh": [4, 4, 1], "largest_force_eV_per_angstrom": 0.047, "relaxation_settled": true, "thickest_mixed_layer_angstrom": 4.1, "contact_atoms": 92, "contact_atoms_over_3.6_angstrom_from_the_semiconductors": 39, "structure_from_the_learned_potential": {"lattice_angstrom": [[-2.007, 10.427, 0.0], [-8.027, -6.951, 0.0], [2.198, -3.493, 36.819]], "species": ["V", "V", "V", "V", "V", "V", "V", "V", "Pd", "Pd", "Pd", "Pd", "Pd", "Pd", "Pd", "Pd", "Ge", "Ge", "Ge", "Ge", "Pd", "Pd", "Pd", "Pd", "Ge", "Ge", "Ge", "Pd", "Pd", "Pd", "Pd", "Pd", "Pd", "Ge", "Ge", "Ge", "Ge", "Ge", "Ge", "Ge", "Ge", "Ge", "Ge", "Ge", "Ge", "Ge", "Ge", "Ge", "Ge", "Ge", "Ge", "Ge", "Ge", "Ge", "Ge", "Ge", "Ge", "Ge", "Ge", "Ge", "Ge", "Ge", "Ge", "Ge", "Ge", "Ge", "Ge", "Ge", "Ge", "Ge", "Ge", "Ge", "Ge", "Ge", "Ge", "Ge", "Ge", "Ge", "Ge", "Ge", "Ge", "Ge", "Ge", "Ge", "Ge", "Ge", "Ge", "Ge", "Ge", "Ge", "Ge", "Ge", "Ge", "Ge", "Ge", "Ge", "Ge", "Ge", "Ge", "Ge", "Ge", "Ge", "Ge", "Ge", "Ge", "Ge", "Ge", "Ge", "Ge", "Ge", "Ge", "Ge", "Ge", "Ge", "Ge", "Ge", "Ge", "Pd", "Ge", "Ge", "Pd", "Ge", "Pd", "Pd", "Ge", "Pd", "Pd", "Ge", "Ge", "Ge", "Ge", "Pd", "Pd", "Pd", "Pd", "Pd", "Ge", "Ge", "Ge", "Pd", "Pd", "Pd", "Pd", "Pd", "Pd", "Pd", "Ge", "V", "V", "V", "V", "V", "V", "V", "V", "Pd", "Pd", "Pd", "Pd", "Pd", "Pd", "Pd", "Pd", "Pd", "Pd", "Pd", "Pd", "Pd", "Pd", "Pd", "Pd", "V", "V", "V", "V", "V", "V", "V", "V", "Pd", "Pd", "Pd", "Pd", "Pd", "Pd", "Pd", "Pd", "Pd", "Pd", "Pd", "Pd", "Pd", "Pd", "Pd", "Pd"], "cartesian_positions_angstrom": [[-1.762, 8.188, -14.627], [-3.784, 0.37, -14.521], [-1.788, 2.067, -14.529], [-5.84, -1.467, -14.519], [-3.833, 6.389, -14.52], [-5.771, 4.618, -14.515], [-7.751, 2.898, -14.472], [-7.782, -3.192, -14.415], [-0.086, 0.148, -13.445], [-6.079, -5.096, -13.349], [-4.177, 2.725, -13.286], [-6.109, 0.937, -13.281], [-4.092, -3.389, -13.284], [-8.166, -0.771, -13.264], [-2.254, 4.56, -13.289], [-2.207, -1.408, -13.246], [-2.554, 7.215, -12.445], [-4.502, -1.127, -12.279], [-2.435, 1.023, -12.145], [-4.737, 5.076, -12.086], [-8.529, 1.775, -12.212], [-0.471, 2.554, -12.098], [-6.252, 3.251, -11.357], [-6.568, -2.394, -11.727], [-6.697, -6.336, -11.282], [-1.025, 4.817, -11.113], [-7.082, 0.144, -10.98], [-4.569, 7.326, -10.972], [-4.615, 0.886, -10.904], [-5.071, -4.532, -10.817], [-3.042, 3.361, -10.864], [-0.805, -0.54, -10.849], [-1.764, 7.128, -10.172], [-6.02, 3.505, -8.87], [-3.989, 0.07, -8.682], [-5.985, -3.418, -8.836], [-2.046, 3.48, -8.61], [-8.031, -6.911, -8.6], [-4.014, 6.95, -8.633], [-7.931, -0.002, -8.458], [-7.98, 4.698, -7.851], [-5.948, 1.263, -7.775], [-4.061, 4.629, -7.816], [-4.027, -2.261, -7.848], [-2.004, 1.178, -7.777], [-7.99, -2.365, -7.806], [-2.013, 8.165, -7.765], [-8.027, -2.317, -5.325], [-2.007, 8.11, -5.325], [-6.02, 1.158, -5.325], [-8.027, 4.634, -5.325], [-2.007, 1.158, -5.325], [-4.013, 4.634, -5.325], [-4.013, -2.317, -5.325], [-6.02, -1.158, -4.506], [-8.027, 2.317, -4.506], [-4.013, 2.317, -4.506], [-6.02, 5.793, -4.506], [-8.027, -4.634, -4.506], [-2.007, 5.793, -4.506], [-2.007, -1.158, -4.506], [-6.02, -1.158, -2.048], [-8.027, 2.317, -2.048], [-4.013, 2.317, -2.048], [-6.02, 5.793, -2.048], [-8.027, -4.634, -2.048], [-2.007, 5.793, -2.048], [-2.007, -1.158, -2.048], [-4.013, 0.0, -1.229], [-6.02, 3.476, -1.229], [-2.007, 3.476, -1.229], [-4.013, 6.951, -1.229], [-6.02, -3.476, -1.229], [-8.027, 0.0, -1.229], [-2.007, 10.427, -1.229], [-4.013, 0.0, 1.229], [-6.02, 3.476, 1.229], [-2.007, 3.476, 1.229], [-4.013, 6.951, 1.229], [-6.02, -3.476, 1.229], [-8.027, 0.0, 1.229], [0.0, 0.0, 1.229], [-2.007, 1.158, 2.048], [-4.013, 4.634, 2.048], [-8.027, -2.317, 2.048], [-2.007, 8.11, 2.048], [-4.013, -2.317, 2.048], [-6.02, 1.158, 2.048], [-8.027, 4.634, 2.048], [-2.007, 1.158, 4.506], [-4.013, 4.634, 4.506], [-8.027, -2.317, 4.506], [-2.007, 8.11, 4.506], [-4.013, -2.317, 4.506], [-6.02, 1.158, 4.506], [-8.027, 4.634, 4.506], [-8.027, -4.634, 5.325], [-2.007, 5.793, 5.325], [-6.02, -1.158, 5.325], [-8.027, 2.317, 5.325], [-2.007, -1.158, 5.325], [-4.013, 2.317, 5.325], [-6.02, 5.793, 5.325], [-5.99, 5.852, 7.733], [-8.032, 2.374, 7.73], [-8.033, -4.641, 7.813], [-2.037, 5.843, 7.81], [-4.008, 2.287, 7.818], [-2.013, -1.15, 7.828], [-6.024, -1.126, 7.875], [-6.028, 3.528, 8.567], [-2.014, 3.509, 8.616], [-8.073, 0.104, 8.658], [-8.016, -6.952, 8.632], [-6.029, -3.51, 8.704], [-4.046, 6.99, 8.743], [-3.997, -0.024, 8.792], [-7.664, -1.909, 10.241], [-7.104, 5.972, 10.888], [-4.481, 4.665, 10.993], [-6.659, 3.49, 10.966], [-9.186, 3.161, 10.971], [-7.972, 0.885, 11.027], [-2.206, 3.75, 11.034], [-5.507, 1.268, 11.197], [-4.588, 7.109, 11.168], [-3.778, -0.501, 11.262], [-2.266, 7.662, 11.886], [-2.406, 1.468, 11.927], [-5.934, -1.697, 11.946], [-8.006, -3.621, 11.997], [-6.638, -5.483, 12.674], [-0.85, -0.291, 12.823], [-8.702, -1.092, 12.946], [-4.527, 2.829, 12.971], [-4.566, -3.632, 13.145], [-2.82, -1.805, 13.309], [-6.852, 0.841, 13.401], [-2.555, 4.3, 13.435], [-3.341, 6.623, 14.034], [-1.02, 2.258, 14.121], [-9.225, 1.459, 14.128], [-7.084, 3.264, 14.127], [-5.184, -1.029, 14.194], [-7.056, -2.917, 14.208], [-3.171, 0.686, 14.174], [-5.255, 4.94, 14.361], [-9.481, 3.89, 15.319], [-5.566, -4.76, 15.453], [-1.474, -1.275, 15.464], [-7.52, -0.49, 15.502], [-5.409, 1.357, 15.478], [-3.382, 3.023, 15.511], [-1.349, 4.756, 15.532], [-3.489, -3.01, 15.56], [-5.815, 3.73, 16.566], [-3.818, -0.597, 16.57], [-7.83, 2.001, 16.487], [-5.827, -2.344, 16.6], [-1.815, 7.197, 16.522], [-7.828, -4.102, 16.577], [-3.807, 5.468, 16.53], [-1.795, 1.126, 16.55], [-4.208, 1.895, 17.735], [-4.206, 7.956, 17.721], [-6.22, 0.173, 17.704], [-6.224, 6.208, 17.737], [-8.22, -1.584, 17.763], [-8.227, 4.467, 17.693], [-2.202, 3.624, 17.744], [-2.194, 9.699, 17.684], [-6.549, -3.552, 18.88], [-6.568, 2.56, 18.851], [-0.53, 1.664, 18.869], [-8.572, 0.846, 18.818], [-2.535, -0.059, 18.865], [-2.559, 6.035, 18.855], [-4.533, -1.799, 18.881], [-4.543, 4.306, 18.874], [-6.889, 4.947, 20.063], [-4.85, 0.603, 20.055], [-8.888, 3.23, 20.051], [-6.846, -1.118, 20.037], [-2.871, 8.448, 20.025], [-0.854, 4.078, 20.055], [-4.871, 6.692, 20.063], [-2.86, 2.346, 20.062], [-5.262, 3.112, 21.155], [-3.261, -1.261, 21.178], [-7.271, 1.388, 21.104], [-5.266, -2.989, 21.179], [-9.294, -0.358, 21.099], [-7.283, -4.725, 21.183], [-3.262, 4.855, 21.189], [-1.261, 0.48, 21.154]]}, "structure_relaxed_in_r2scan": {"lattice_angstrom": [[-2.007, 10.427, 0.0], [-8.027, -6.951, 0.0], [2.172, -3.454, 36.802]], "species": ["V", "V", "V", "V", "V", "V", "V", "V", "Pd", "Pd", "Pd", "Pd", "Pd", "Pd", "Pd", "Pd", "Ge", "Ge", "Ge", "Ge", "Pd", "Pd", "Pd", "Pd", "Ge", "Ge", "Ge", "Pd", "Pd", "Pd", "Pd", "Pd", "Pd", "Ge", "Ge", "Ge", "Ge", "Ge", "Ge", "Ge", "Ge", "Ge", "Ge", "Ge", "Ge", "Ge", "Ge", "Ge", "Ge", "Ge", "Ge", "Ge", "Ge", "Ge", "Ge", "Ge", "Ge", "Ge", "Ge", "Ge", "Ge", "Ge", "Ge", "Ge", "Ge", "Ge", "Ge", "Ge", "Ge", "Ge", "Ge", "Ge", "Ge", "Ge", "Ge", "Ge", "Ge", "Ge", "Ge", "Ge", "Ge", "Ge", "Ge", "Ge", "Ge", "Ge", "Ge", "Ge", "Ge", "Ge", "Ge", "Ge", "Ge", "Ge", "Ge", "Ge", "Ge", "Ge", "Ge", "Ge", "Ge", "Ge", "Ge", "Ge", "Ge", "Ge", "Ge", "Ge", "Ge", "Ge", "Ge", "Ge", "Ge", "Ge", "Ge", "Ge", "Ge", "Pd", "Ge", "Ge", "Pd", "Ge", "Pd", "Pd", "Ge", "Pd", "Pd", "Ge", "Ge", "Ge", "Ge", "Pd", "Pd", "Pd", "Pd", "Pd", "Ge", "Ge", "Ge", "Pd", "Pd", "Pd", "Pd", "Pd", "Pd", "Pd", "Ge", "V", "V", "V", "V", "V", "V", "V", "V", "Pd", "Pd", "Pd", "Pd", "Pd", "Pd", "Pd", "Pd", "Pd", "Pd", "Pd", "Pd", "Pd", "Pd", "Pd", "Pd", "V", "V", "V", "V", "V", "V", "V", "V", "Pd", "Pd", "Pd", "Pd", "Pd", "Pd", "Pd", "Pd", "Pd", "Pd", "Pd", "Pd", "Pd", "Pd", "Pd", "Pd"], "cartesian_positions_angstrom": [[-1.745, 8.169, -14.588], [-3.771, 0.321, -14.484], [-1.778, 2.067, -14.524], [-5.824, -1.462, -14.484], [-3.813, 6.37, -14.476], [-5.783, 4.603, -14.517], [-7.757, 2.889, -14.429], [-7.768, -3.192, -14.403], [-0.087, 0.138, -13.419], [-6.082, -5.121, -13.319], [-4.165, 2.721, -13.278], [-6.108, 0.946, -13.262], [-4.116, -3.399, -13.274], [-8.135, -0.789, -13.216], [-2.227, 4.536, -13.264], [-2.179, -1.472, -13.25], [-2.524, 7.159, -12.394], [-4.461, -1.159, -12.224], [-2.419, 1.018, -12.151], [-4.727, 5.062, -12.114], [-8.519, 1.771, -12.162], [-0.469, 2.558, -12.102], [-6.235, 3.236, -11.335], [-6.545, -2.432, -11.683], [-6.741, -6.326, -11.226], [-0.994, 4.802, -11.06], [-7.023, 0.133, -10.984], [-4.587, 7.316, -10.967], [-4.572, 0.888, -10.894], [-5.046, -4.573, -10.789], [-3.0, 3.326, -10.858], [-0.838, -0.571, -10.841], [-1.825, 7.12, -10.097], [-6.063, 3.541, -8.853], [-4.012, 0.082, -8.664], [-6.01, -3.401, -8.846], [-2.058, 3.525, -8.593], [-8.027, -6.876, -8.612], [-4.045, 6.971, -8.619], [-7.93, -0.002, -8.48], [-8.001, 4.728, -7.831], [-5.964, 1.294, -7.783], [-4.086, 4.653, -7.805], [-4.063, -2.249, -7.843], [-2.012, 1.204, -7.791], [-7.997, -2.356, -7.8], [-2.021, 8.204, -7.767], [-8.027, -2.317, -5.325], [-2.007, 8.11, -5.325], [-6.02, 1.158, -5.325], [-8.027, 4.634, -5.325], [-2.007, 1.158, -5.325], [-4.013, 4.634, -5.325], [-4.013, -2.317, -5.325], [-6.02, -1.158, -4.506], [-8.027, 2.317, -4.506], [-4.013, 2.317, -4.506], [-6.02, 5.793, -4.506], [-8.027, -4.634, -4.506], [-2.007, 5.793, -4.506], [-2.007, -1.158, -4.506], [-6.02, -1.158, -2.048], [-8.027, 2.317, -2.048], [-4.013, 2.317, -2.048], [-6.02, 5.793, -2.048], [-8.027, -4.634, -2.048], [-2.007, 5.793, -2.048], [-2.007, -1.158, -2.048], [-4.013, 0.0, -1.229], [-6.02, 3.476, -1.229], [-2.007, 3.476, -1.229], [-4.013, 6.951, -1.229], [-6.02, -3.476, -1.229], [-8.027, 0.0, -1.229], [-2.007, 10.427, -1.229], [-4.013, 0.0, 1.229], [-6.02, 3.476, 1.229], [-2.007, 3.476, 1.229], [-4.013, 6.951, 1.229], [-6.02, -3.476, 1.229], [-8.027, 0.0, 1.229], [0.0, 0.0, 1.229], [-2.007, 1.158, 2.048], [-4.013, 4.634, 2.048], [-8.027, -2.317, 2.048], [-2.007, 8.11, 2.048], [-4.013, -2.317, 2.048], [-6.02, 1.158, 2.048], [-8.027, 4.634, 2.048], [-2.007, 1.158, 4.506], [-4.013, 4.634, 4.506], [-8.027, -2.317, 4.506], [-2.007, 8.11, 4.506], [-4.013, -2.317, 4.506], [-6.02, 1.158, 4.506], [-8.027, 4.634, 4.506], [-8.027, -4.634, 5.325], [-2.007, 5.793, 5.325], [-6.02, -1.158, 5.325], [-8.027, 2.317, 5.325], [-2.007, -1.158, 5.325], [-4.013, 2.317, 5.325], [-6.02, 5.793, 5.325], [-5.993, 5.843, 7.726], [-8.03, 2.351, 7.731], [-8.024, -4.639, 7.811], [-2.031, 5.85, 7.799], [-4.011, 2.3, 7.821], [-2.006, -1.157, 7.848], [-6.01, -1.12, 7.879], [-6.043, 3.53, 8.568], [-2.006, 3.519, 8.575], [-8.064, 0.084, 8.671], [-8.008, -6.954, 8.628], [-6.015, -3.515, 8.703], [-4.042, 6.967, 8.73], [-3.993, -0.005, 8.794], [-7.656, -1.966, 10.227], [-7.085, 5.98, 10.884], [-4.473, 4.648, 10.915], [-6.675, 3.495, 11.011], [-9.184, 3.155, 10.96], [-7.948, 0.873, 11.05], [-2.194, 3.756, 10.994], [-5.488, 1.282, 11.114], [-4.574, 7.104, 11.156], [-3.79, -0.492, 11.287], [-2.264, 7.666, 11.862], [-2.404, 1.481, 11.928], [-6.002, -1.678, 11.994], [-8.017, -3.682, 11.973], [-6.613, -5.501, 12.69], [-0.844, -0.285, 12.817], [-8.698, -1.091, 12.918], [-4.554, 2.796, 12.959], [-4.544, -3.641, 13.143], [-2.785, -1.825, 13.297], [-6.816, 0.842, 13.391], [-2.559, 4.267, 13.394], [-3.297, 6.605, 14.011], [-0.979, 2.235, 14.164], [-9.195, 1.464, 14.118], [-7.072, 3.243, 14.152], [-5.149, -1.032, 14.2], [-7.044, -2.926, 14.191], [-3.13, 0.667, 14.19], [-5.248, 4.933, 14.366], [-9.481, 3.86, 15.281], [-5.565, -4.786, 15.445], [-1.458, -1.294, 15.462], [-7.498, -0.49, 15.488], [-5.402, 1.352, 15.466], [-3.369, 3.001, 15.486], [-1.342, 4.771, 15.487], [-3.473, -3.006, 15.535], [-5.814, 3.728, 16.572], [-3.813, -0.596, 16.572], [-7.839, 1.992, 16.488], [-5.819, -2.341, 16.583], [-1.826, 7.203, 16.508], [-7.831, -4.076, 16.577], [-3.812, 5.473, 16.505], [-1.803, 1.136, 16.556], [-4.2, 1.892, 17.723], [-4.204, 7.955, 17.712], [-6.218, 0.168, 17.698], [-6.219, 6.212, 17.725], [-8.228, -1.576, 17.739], [-8.221, 4.472, 17.676], [-2.205, 3.636, 17.726], [-2.191, 9.701, 17.676], [-6.549, -3.555, 18.885], [-6.57, 2.565, 18.85], [-0.521, 1.681, 18.876], [-8.57, 0.852, 18.827], [-2.525, -0.055, 18.878], [-2.557, 6.039, 18.859], [-4.536, -1.788, 18.88], [-4.558, 4.303, 18.872], [-6.893, 4.955, 20.054], [-4.862, 0.617, 20.043], [-8.905, 3.246, 20.033], [-6.856, -1.114, 20.038], [-2.88, 8.455, 20.028], [-0.851, 4.083, 20.053], [-4.874, 6.693, 20.06], [-2.864, 2.359, 20.054], [-5.27, 3.118, 21.162], [-3.265, -1.252, 21.177], [-7.281, 1.4, 21.113], [-5.267, -2.988, 21.19], [-9.298, -0.356, 21.108], [-7.279, -4.725, 21.209], [-3.258, 4.849, 21.194], [-1.274, 0.501, 21.168]]}}, {"contact_face": "(110)", "contact_strains_percent": [-0.3, -2.8], "area_angstrom2": 55.8, "formula": "Ge58Pd38V13", "electron_barrier_eV": 0.73, "hole_barrier_eV": -0.07, "interface_energy_J_per_m2": 0.12, "depth_of_the_deepest_atom_whose_bonding_differs_from_the_bulks_angstrom": 4.1, "k_mesh": [4, 4, 1], "largest_force_eV_per_angstrom": 0.083, "relaxation_settled": true, "thickest_mixed_layer_angstrom": 2.7, "contact_atoms": 51, "contact_atoms_over_3.6_angstrom_from_the_semiconductors": 18, "structure_from_the_learned_potential": {"lattice_angstrom": [[8.027, 0.0, 0.0], [-4.013, 6.951, 0.0], [-1.475, 3.093, 35.827]], "species": ["V", "V", "V", "Pd", "Pd", "Pd", "Pd", "Pd", "Pd", "Ge", "Ge", "Pd", "Pd", "V", "Ge", "Pd", "Pd", "Ge", "Ge", "Pd", "Pd", "Ge", "Pd", "Pd", "Ge", "Ge", "Ge", "Ge", "Ge", "Ge", "Ge", "Ge", "Ge", "Ge", "Ge", "Ge", "Ge", "Ge", "Ge", "Ge", "Ge", "Ge", "Ge", "Ge", "Ge", "Ge", "Ge", "Ge", "Ge", "Ge", "Ge", "Ge", "Ge", "Ge", "Ge", "Ge", "Ge", "Ge", "Ge", "Ge", "Ge", "Ge", "Ge", "Ge", "Ge", "Ge", "Ge", "Ge", "Ge", "Ge", "Ge", "Ge", "Pd", "Pd", "Pd", "Pd", "Pd", "Ge", "Pd", "Ge", "Ge", "Ge", "Pd", "Pd", "Pd", "Pd", "Pd", "Pd", "V", "V", "V", "V", "V", "V", "Pd", "Pd", "Pd", "Pd", "Pd", "Pd", "V", "V", "V", "Pd", "Pd", "Pd", "Pd", "Pd", "Pd"], "cartesian_positions_angstrom": [[2.312, 5.667, -15.579], [-1.645, 3.3, -15.5], [2.303, 1.001, -15.459], [-3.044, 5.564, -15.39], [-0.325, 0.975, -15.355], [5.008, 1.043, -15.325], [-0.399, 5.693, -15.318], [0.91, 3.35, -15.267], [3.575, 3.314, -15.315], [-2.889, 3.539, -13.292], [0.956, 6.385, -13.35], [3.245, 5.2, -13.25], [1.205, 0.175, -13.139], [-1.296, 1.379, -13.012], [1.294, 2.699, -12.941], [3.56, 1.662, -12.961], [-0.58, 4.417, -12.758], [-1.308, 6.463, -11.289], [-4.68, 6.547, -11.072], [-3.0, 4.637, -10.956], [1.909, 4.283, -11.091], [-1.474, 2.585, -10.893], [0.94, 1.594, -10.686], [4.983, 0.308, -10.962], [1.944, 3.443, -8.807], [4.055, -0.029, -8.667], [-1.988, 3.51, -8.608], [4.014, 6.981, -8.596], [2.059, 1.165, -7.839], [6.002, 1.172, -7.762], [3.947, 4.609, -7.854], [0.042, 4.628, -7.787], [2.007, 1.158, -5.325], [0.0, 4.634, -5.325], [6.02, 1.158, -5.325], [4.013, 4.634, -5.325], [4.013, 2.317, -4.506], [2.007, 5.793, -4.506], [0.0, 2.317, -4.506], [-2.007, 5.793, -4.506], [4.013, 2.317, -2.048], [2.007, 5.793, -2.048], [0.0, 2.317, -2.048], [-2.007, 5.793, -2.048], [-2.007, 3.476, -1.229], [-4.013, 6.951, -1.229], [2.007, 3.476, -1.229], [0.0, 6.951, -1.229], [6.02, 3.476, 1.229], [4.013, 6.951, 1.229], [2.007, 3.476, 1.229], [0.0, 6.951, 1.229], [0.0, 4.634, 2.048], [2.007, 1.158, 2.048], [4.013, 4.634, 2.048], [6.02, 1.158, 2.048], [0.0, 4.634, 4.506], [2.007, 1.158, 4.506], [4.013, 4.634, 4.506], [6.02, 1.158, 4.506], [2.007, 5.793, 5.325], [4.013, 2.317, 5.325], [-2.007, 5.793, 5.325], [0.0, 2.317, 5.325], [-0.068, 2.642, 7.777], [3.946, 2.108, 7.776], [-2.038, 5.81, 7.799], [2.148, 5.926, 7.817], [2.102, 3.526, 8.609], [0.182, 0.413, 8.636], [5.777, 3.433, 8.726], [0.032, 6.748, 8.797], [3.966, 5.21, 9.695], [0.207, 5.556, 11.1], [2.085, 3.219, 11.05], [5.146, 3.289, 11.157], [0.71, 0.756, 11.133], [3.499, 1.155, 11.392], [5.983, 0.808, 11.508], [-0.414, 3.036, 11.538], [-2.192, 5.586, 11.681], [2.722, 5.463, 11.725], [2.262, 1.737, 13.555], [3.616, 4.04, 13.599], [-0.426, 6.362, 13.694], [-0.413, 1.702, 13.672], [-1.727, 4.042, 13.672], [2.233, 6.397, 13.886], [4.929, 1.756, 13.801], [0.938, 4.073, 13.793], [-3.16, 6.416, 13.881], [3.513, 2.529, 15.981], [7.54, 0.223, 16.074], [-0.472, 4.844, 15.987], [2.198, 0.199, 15.928], [2.2, 4.804, 15.992], [6.213, 2.505, 15.929], [4.891, 4.856, 15.93], [0.891, 2.535, 15.898], [4.866, 0.24, 16.005], [2.201, 3.292, 18.186], [6.22, 0.975, 18.183], [-1.8, 5.601, 18.145], [0.867, 0.971, 18.208], [0.834, 5.605, 18.25], [4.861, 3.301, 18.184], [3.542, 5.64, 18.238], [-0.451, 3.306, 18.187], [3.526, 1.006, 18.227]]}, "structure_relaxed_in_r2scan": {"lattice_angstrom": [[8.027, 0.0, 0.0], [-4.013, 6.951, 0.0], [-1.464, 3.079, 35.769]], "species": ["V", "V", "V", "Pd", "Pd", "Pd", "Pd", "Pd", "Pd", "Ge", "Ge", "Pd", "Pd", "V", "Ge", "Pd", "Pd", "Ge", "Ge", "Pd", "Pd", "Ge", "Pd", "Pd", "Ge", "Ge", "Ge", "Ge", "Ge", "Ge", "Ge", "Ge", "Ge", "Ge", "Ge", "Ge", "Ge", "Ge", "Ge", "Ge", "Ge", "Ge", "Ge", "Ge", "Ge", "Ge", "Ge", "Ge", "Ge", "Ge", "Ge", "Ge", "Ge", "Ge", "Ge", "Ge", "Ge", "Ge", "Ge", "Ge", "Ge", "Ge", "Ge", "Ge", "Ge", "Ge", "Ge", "Ge", "Ge", "Ge", "Ge", "Ge", "Pd", "Pd", "Pd", "Pd", "Pd", "Ge", "Pd", "Ge", "Ge", "Ge", "Pd", "Pd", "Pd", "Pd", "Pd", "Pd", "V", "V", "V", "V", "V", "V", "Pd", "Pd", "Pd", "Pd", "Pd", "Pd", "V", "V", "V", "Pd", "Pd", "Pd", "Pd", "Pd", "Pd"], "cartesian_positions_angstrom": [[2.327, 5.637, -15.538], [-1.634, 3.27, -15.478], [2.343, 1.0, -15.405], [-2.994, 5.589, -15.354], [-0.302, 0.963, -15.298], [5.022, 1.031, -15.349], [-0.366, 5.669, -15.34], [0.94, 3.339, -15.248], [3.601, 3.32, -15.267], [-2.882, 3.599, -13.281], [0.958, 6.378, -13.356], [3.308, 5.304, -13.245], [1.262, 0.224, -13.084], [-1.364, 1.368, -12.996], [1.369, 2.688, -12.919], [3.622, 1.651, -12.966], [-0.521, 4.346, -12.797], [-1.234, 6.376, -11.338], [-4.623, 6.595, -11.025], [-2.978, 4.647, -10.956], [1.954, 4.347, -11.142], [-1.539, 2.563, -10.878], [0.84, 1.738, -10.69], [4.996, 0.286, -10.951], [1.906, 3.438, -8.84], [4.03, -0.036, -8.666], [-2.018, 3.509, -8.589], [4.014, 6.989, -8.569], [2.054, 1.181, -7.817], [5.983, 1.167, -7.761], [3.9, 4.613, -7.845], [0.026, 4.624, -7.788], [2.007, 1.158, -5.325], [0.0, 4.634, -5.325], [6.02, 1.158, -5.325], [4.013, 4.634, -5.325], [4.013, 2.317, -4.506], [2.007, 5.793, -4.506], [0.0, 2.317, -4.506], [-2.007, 5.793, -4.506], [4.013, 2.317, -2.048], [2.007, 5.793, -2.048], [0.0, 2.317, -2.048], [-2.007, 5.793, -2.048], [-2.007, 3.476, -1.229], [-4.013, 6.951, -1.229], [2.007, 3.476, -1.229], [0.0, 6.951, -1.229], [6.02, 3.476, 1.229], [4.013, 6.951, 1.229], [2.007, 3.476, 1.229], [0.0, 6.951, 1.229], [0.0, 4.634, 2.048], [2.007, 1.158, 2.048], [4.013, 4.634, 2.048], [6.02, 1.158, 2.048], [0.0, 4.634, 4.506], [2.007, 1.158, 4.506], [4.013, 4.634, 4.506], [6.02, 1.158, 4.506], [2.007, 5.793, 5.325], [4.013, 2.317, 5.325], [-2.007, 5.793, 5.325], [0.0, 2.317, 5.325], [-0.068, 2.675, 7.789], [3.933, 2.096, 7.781], [-2.036, 5.816, 7.796], [2.167, 5.966, 7.798], [2.11, 3.576, 8.616], [0.178, 0.416, 8.622], [5.766, 3.425, 8.741], [0.035, 6.74, 8.79], [4.036, 5.215, 9.695], [0.209, 5.631, 11.108], [2.048, 3.236, 11.086], [5.077, 3.256, 11.197], [0.752, 0.747, 11.18], [3.487, 1.145, 11.404], [6.029, 0.816, 11.503], [-0.46, 3.043, 11.514], [-2.172, 5.547, 11.694], [2.752, 5.472, 11.7], [2.234, 1.747, 13.566], [3.592, 4.05, 13.604], [-0.452, 6.377, 13.707], [-0.431, 1.715, 13.687], [-1.757, 4.041, 13.687], [2.203, 6.398, 13.855], [4.908, 1.757, 13.778], [0.899, 4.077, 13.755], [-3.178, 6.419, 13.836], [3.513, 2.534, 15.979], [7.546, 0.221, 16.018], [-0.477, 4.855, 15.994], [2.209, 0.202, 15.918], [2.194, 4.811, 15.971], [6.226, 2.511, 15.932], [4.886, 4.854, 15.919], [0.89, 2.528, 15.885], [4.876, 0.237, 15.997], [2.213, 3.28, 18.139], [6.249, 0.975, 18.166], [-1.792, 5.593, 18.156], [0.881, 0.963, 18.17], [0.854, 5.609, 18.238], [4.886, 3.292, 18.164], [3.544, 5.632, 18.2], [-0.434, 3.294, 18.176], [3.547, 0.986, 18.197]]}}, {"contact_face": "(110)", "contact_strains_percent": [-0.3, -2.8], "area_angstrom2": 55.8, "formula": "Ge59Pd37V14", "electron_barrier_eV": 0.7, "hole_barrier_eV": -0.05, "interface_energy_J_per_m2": 0.11, "depth_of_the_deepest_atom_whose_bonding_differs_from_the_bulks_angstrom": 4.1, "k_mesh": [4, 4, 1], "largest_force_eV_per_angstrom": 0.109, "relaxation_settled": true, "thickest_mixed_layer_angstrom": 3.3, "contact_atoms": 51, "contact_atoms_over_3.6_angstrom_from_the_semiconductors": 18, "structure_from_the_learned_potential": {"lattice_angstrom": [[8.027, 0.0, 0.0], [-4.013, 6.951, 0.0], [2.457, 2.964, 36.125]], "species": ["V", "V", "V", "Pd", "Pd", "Pd", "Pd", "Pd", "Pd", "Ge", "Ge", "Ge", "Pd", "V", "Pd", "Pd", "V", "Ge", "Ge", "Pd", "Pd", "Pd", "Ge", "Ge", "Pd", "Ge", "Ge", "Ge", "Ge", "Ge", "Ge", "Ge", "Ge", "Ge", "Ge", "Ge", "Ge", "Ge", "Ge", "Ge", "Ge", "Ge", "Ge", "Ge", "Ge", "Ge", "Ge", "Ge", "Ge", "Ge", "Ge", "Ge", "Ge", "Ge", "Ge", "Ge", "Ge", "Ge", "Ge", "Ge", "Ge", "Ge", "Ge", "Ge", "Ge", "Ge", "Ge", "Ge", "Ge", "Ge", "Ge", "Ge", "Ge", "Pd", "Pd", "Pd", "Pd", "Pd", "Pd", "Ge", "Ge", "Ge", "Ge", "Pd", "Pd", "Pd", "Pd", "Pd", "Pd", "V", "V", "V", "V", "V", "V", "Pd", "Pd", "Pd", "Pd", "Pd", "Pd", "V", "V", "V", "Pd", "Pd", "Pd", "Pd", "Pd", "Pd"], "cartesian_positions_angstrom": [[4.247, 6.245, -15.846], [4.236, 1.635, -15.675], [0.204, 4.114, -15.714], [2.93, 3.994, -15.68], [1.55, 1.709, -15.616], [6.897, 1.734, -15.592], [-1.11, 6.357, -15.55], [-2.447, 4.049, -15.56], [1.595, 6.361, -15.515], [0.246, 0.651, -13.708], [4.434, 3.096, -13.521], [1.509, 3.329, -13.58], [3.211, 5.253, -13.297], [-1.029, 3.237, -13.439], [0.257, 5.628, -13.266], [2.752, 1.037, -13.084], [5.877, 1.066, -12.93], [-1.85, 5.673, -12.0], [1.839, 5.942, -11.306], [5.444, 3.393, -11.126], [0.124, -0.116, -11.166], [2.296, 3.263, -11.136], [4.091, 1.284, -10.967], [-0.217, 2.286, -11.239], [-0.105, 4.688, -10.451], [4.006, 0.033, -8.711], [5.98, 3.461, -8.67], [-3.961, 6.927, -8.705], [2.056, 3.438, -8.682], [4.012, 4.646, -7.787], [0.014, 4.588, -7.813], [6.068, 1.131, -7.815], [2.0, 1.142, -7.778], [2.007, 1.158, -5.325], [0.0, 4.634, -5.325], [6.02, 1.158, -5.325], [4.013, 4.634, -5.325], [4.013, 2.317, -4.506], [2.007, 5.793, -4.506], [0.0, 2.317, -4.506], [-2.007, 5.793, -4.506], [4.013, 2.317, -2.048], [2.007, 5.793, -2.048], [0.0, 2.317, -2.048], [-2.007, 5.793, -2.048], [-2.007, 3.476, -1.229], [-4.013, 6.951, -1.229], [2.007, 3.476, -1.229], [0.0, 6.951, -1.229], [6.02, 3.476, 1.229], [4.013, 6.951, 1.229], [2.007, 3.476, 1.229], [0.0, 6.951, 1.229], [0.0, 4.634, 2.048], [2.007, 1.158, 2.048], [4.013, 4.634, 2.048], [6.02, 1.158, 2.048], [0.0, 4.634, 4.506], [2.007, 1.158, 4.506], [4.013, 4.634, 4.506], [6.02, 1.158, 4.506], [2.007, 5.793, 5.325], [4.013, 2.317, 5.325], [-2.007, 5.793, 5.325], [0.0, 2.317, 5.325], [-0.322, 2.172, 7.777], [-1.762, 5.902, 7.783], [2.116, 5.639, 7.815], [3.975, 2.373, 7.802], [1.664, 3.248, 8.605], [4.339, 0.097, 8.709], [-3.852, 6.845, 8.715], [-2.078, 3.662, 8.774], [3.481, 4.319, 9.836], [2.436, 1.026, 10.041], [1.118, 3.204, 11.192], [4.983, 0.513, 11.175], [-3.811, 6.681, 11.192], [-2.177, 3.882, 11.249], [-0.913, 1.835, 11.646], [3.609, 2.624, 11.669], [2.17, 5.403, 11.682], [-1.334, 6.171, 11.731], [4.014, 4.595, 13.502], [5.355, 2.244, 13.63], [1.328, 4.56, 13.799], [-2.679, 6.925, 13.75], [-0.011, 6.875, 13.764], [0.004, 2.277, 13.838], [2.659, 6.917, 13.85], [-1.315, 4.566, 13.877], [2.624, 2.271, 13.957], [-1.339, 6.158, 16.026], [6.674, 1.532, 16.031], [2.686, 3.861, 16.037], [3.984, 6.144, 15.965], [4.01, 1.531, 15.98], [-0.028, 3.847, 16.067], [1.352, 6.165, 16.03], [1.352, 1.508, 16.059], [5.356, 3.84, 15.927], [2.685, 0.729, 18.16], [-1.345, 3.069, 18.284], [2.681, 5.375, 18.195], [-0.03, 0.765, 18.263], [4.003, 3.088, 18.24], [-0.023, 5.405, 18.297], [5.356, 0.773, 18.282], [1.355, 3.087, 18.281], [-2.656, 5.381, 18.235]]}, "structure_relaxed_in_r2scan": {"lattice_angstrom": [[8.027, 0.0, 0.0], [-4.013, 6.951, 0.0], [2.476, 2.893, 36.098]], "species": ["V", "V", "V", "Pd", "Pd", "Pd", "Pd", "Pd", "Pd", "Ge", "Ge", "Ge", "Pd", "V", "Pd", "Pd", "V", "Ge", "Ge", "Pd", "Pd", "Pd", "Ge", "Ge", "Pd", "Ge", "Ge", "Ge", "Ge", "Ge", "Ge", "Ge", "Ge", "Ge", "Ge", "Ge", "Ge", "Ge", "Ge", "Ge", "Ge", "Ge", "Ge", "Ge", "Ge", "Ge", "Ge", "Ge", "Ge", "Ge", "Ge", "Ge", "Ge", "Ge", "Ge", "Ge", "Ge", "Ge", "Ge", "Ge", "Ge", "Ge", "Ge", "Ge", "Ge", "Ge", "Ge", "Ge", "Ge", "Ge", "Ge", "Ge", "Ge", "Pd", "Pd", "Pd", "Pd", "Pd", "Pd", "Ge", "Ge", "Ge", "Ge", "Pd", "Pd", "Pd", "Pd", "Pd", "Pd", "V", "V", "V", "V", "V", "V", "Pd", "Pd", "Pd", "Pd", "Pd", "Pd", "V", "V", "V", "Pd", "Pd", "Pd", "Pd", "Pd", "Pd"], "cartesian_positions_angstrom": [[4.245, 6.242, -15.797], [4.238, 1.659, -15.694], [0.189, 4.165, -15.681], [2.929, 4.007, -15.671], [1.558, 1.699, -15.612], [6.894, 1.76, -15.594], [-1.112, 6.367, -15.558], [-2.45, 4.067, -15.559], [1.596, 6.38, -15.496], [0.239, 0.688, -13.689], [4.471, 3.098, -13.529], [1.558, 3.302, -13.608], [3.197, 5.241, -13.277], [-0.966, 3.231, -13.391], [0.248, 5.625, -13.29], [2.78, 1.036, -13.079], [5.886, 1.042, -12.911], [-1.814, 5.698, -11.939], [1.805, 6.004, -11.302], [5.443, 3.42, -11.119], [0.128, -0.122, -11.169], [2.227, 3.23, -11.11], [4.095, 1.316, -10.968], [-0.228, 2.288, -11.203], [-0.091, 4.738, -10.396], [4.005, -0.022, -8.73], [5.99, 3.413, -8.651], [-3.97, 6.904, -8.7], [2.063, 3.399, -8.645], [4.024, 4.62, -7.792], [0.014, 4.513, -7.781], [6.054, 1.081, -7.813], [2.002, 1.093, -7.784], [2.007, 1.158, -5.325], [0.0, 4.634, -5.325], [6.02, 1.158, -5.325], [4.013, 4.634, -5.325], [4.013, 2.317, -4.506], [2.007, 5.793, -4.506], [0.0, 2.317, -4.506], [-2.007, 5.793, -4.506], [4.013, 2.317, -2.048], [2.007, 5.793, -2.048], [0.0, 2.317, -2.048], [-2.007, 5.793, -2.048], [-2.007, 3.476, -1.229], [-4.013, 6.951, -1.229], [2.007, 3.476, -1.229], [0.0, 6.951, -1.229], [6.02, 3.476, 1.229], [4.013, 6.951, 1.229], [2.007, 3.476, 1.229], [0.0, 6.951, 1.229], [0.0, 4.634, 2.048], [2.007, 1.158, 2.048], [4.013, 4.634, 2.048], [6.02, 1.158, 2.048], [0.0, 4.634, 4.506], [2.007, 1.158, 4.506], [4.013, 4.634, 4.506], [6.02, 1.158, 4.506], [2.007, 5.793, 5.325], [4.013, 2.317, 5.325], [-2.007, 5.793, 5.325], [0.0, 2.317, 5.325], [-0.288, 2.189, 7.787], [-1.801, 5.898, 7.777], [2.044, 5.639, 7.813], [3.98, 2.385, 7.792], [1.718, 3.274, 8.593], [4.261, 0.1, 8.716], [-3.911, 6.84, 8.695], [-2.065, 3.648, 8.773], [3.512, 4.365, 9.862], [2.461, 1.051, 10.153], [1.152, 3.233, 11.228], [5.015, 0.508, 11.197], [-3.82, 6.737, 11.2], [-2.155, 3.923, 11.242], [-0.906, 1.891, 11.643], [3.669, 2.669, 11.67], [2.201, 5.393, 11.726], [-1.342, 6.204, 11.773], [3.998, 4.616, 13.508], [5.349, 2.268, 13.614], [1.308, 4.584, 13.83], [-2.699, 6.947, 13.768], [-0.018, 6.908, 13.776], [0.008, 2.296, 13.84], [2.647, 6.947, 13.862], [-1.325, 4.604, 13.894], [2.63, 2.288, 13.967], [-1.341, 6.152, 16.001], [6.66, 1.522, 16.017], [2.674, 3.862, 16.028], [3.965, 6.137, 15.973], [4.002, 1.517, 15.989], [-0.053, 3.829, 16.08], [1.336, 6.151, 16.024], [1.342, 1.505, 16.055], [5.328, 3.828, 15.896], [2.681, 0.7, 18.147], [-1.34, 3.029, 18.296], [2.681, 5.342, 18.194], [-0.031, 0.726, 18.274], [4.005, 3.05, 18.238], [-0.018, 5.374, 18.277], [5.354, 0.732, 18.274], [1.366, 3.046, 18.279], [-2.656, 5.349, 18.19]]}}, {"contact_face": "(011)", "contact_strains_percent": [1.3, -2.4], "area_angstrom2": 97.6, "formula": "Ge98Pd68V24", "electron_barrier_eV": 0.57, "hole_barrier_eV": 0.09, "interface_energy_J_per_m2": 0.2, "depth_of_the_deepest_atom_whose_bonding_differs_from_the_bulks_angstrom": 4.1, "k_mesh": [4, 4, 1], "largest_force_eV_per_angstrom": 0.104, "relaxation_settled": true, "thickest_mixed_layer_angstrom": 2.4, "contact_atoms": 92, "contact_atoms_over_3.6_angstrom_from_the_semiconductors": 45, "structure_from_the_learned_potential": {"lattice_angstrom": [[-2.007, 10.427, 0.0], [-8.027, -6.951, 0.0], [3.678, -2.347, 35.62]], "species": ["V", "V", "V", "V", "V", "V", "V", "V", "Pd", "Pd", "Pd", "Pd", "Pd", "Pd", "Pd", "Pd", "Ge", "Ge", "Ge", "Pd", "Pd", "Pd", "Pd", "Pd", "Ge", "Ge", "Ge", "Ge", "Pd", "Pd", "Pd", "Pd", "Pd", "Ge", "Ge", "Ge", "Ge", "Ge", "Ge", "Ge", "Ge", "Ge", "Ge", "Ge", "Ge", "Ge", "Ge", "Ge", "Ge", "Ge", "Ge", "Ge", "Ge", "Ge", "Ge", "Ge", "Ge", "Ge", "Ge", "Ge", "Ge", "Ge", "Ge", "Ge", "Ge", "Ge", "Ge", "Ge", "Ge", "Ge", "Ge", "Ge", "Ge", "Ge", "Ge", "Ge", "Ge", "Ge", "Ge", "Ge", "Ge", "Ge", "Ge", "Ge", "Ge", "Ge", "Ge", "Ge", "Ge", "Ge", "Ge", "Ge", "Ge", "Ge", "Ge", "Ge", "Ge", "Ge", "Ge", "Ge", "Ge", "Ge", "Ge", "Ge", "Ge", "Ge", "Ge", "Ge", "Ge", "Ge", "Ge", "Ge", "Ge", "Ge", "Ge", "Ge", "Ge", "Pd", "Pd", "Pd", "Ge", "Ge", "Ge", "Ge", "Ge", "Ge", "Pd", "Pd", "Pd", "Pd", "Pd", "Pd", "Pd", "Ge", "Pd", "Pd", "Pd", "Pd", "Pd", "Pd", "Pd", "Pd", "V", "V", "V", "V", "V", "V", "V", "V", "Pd", "Pd", "Pd", "Pd", "Pd", "Pd", "Pd", "Pd", "Pd", "Pd", "Pd", "Pd", "Pd", "Pd", "Pd", "Pd", "V", "V", "V", "V", "V", "V", "V", "V", "Pd", "Pd", "Pd", "Pd", "Pd", "Pd", "Pd", "Pd", "Pd", "Pd", "Pd", "Pd", "Pd", "Pd", "Pd", "Pd"], "cartesian_positions_angstrom": [[-4.791, 7.105, -14.345], [-7.991, -0.24, -14.324], [-8.499, 2.325, -14.332], [-3.21, -0.677, -14.301], [-3.692, 1.943, -14.27], [-4.201, 4.531, -14.251], [-6.971, -5.403, -14.198], [-7.472, -2.854, -14.18], [-0.694, -0.232, -13.164], [-6.581, 5.504, -13.104], [-5.436, 0.325, -13.092], [-5.056, -2.336, -13.051], [-2.397, 7.576, -13.091], [-1.764, 5.021, -13.05], [-5.904, 2.903, -12.953], [-1.235, 2.42, -12.946], [-2.603, -2.05, -12.129], [-8.178, 1.078, -12.073], [-3.585, 3.18, -11.953], [-8.325, 3.551, -11.881], [-7.306, -1.284, -11.839], [-4.14, 5.718, -11.731], [-2.984, 0.521, -11.738], [-6.837, -4.09, -11.445], [-0.431, 0.977, -11.01], [-4.983, -0.782, -10.917], [-0.93, 4.061, -10.915], [-6.26, 4.562, -10.891], [-4.214, -3.264, -10.547], [-1.611, 6.521, -10.559], [-2.858, 8.968, -10.514], [-6.411, 1.366, -10.44], [-3.798, 2.266, -9.646], [-3.977, 6.861, -9.053], [-6.067, -3.583, -8.852], [-8.014, -0.004, -8.727], [-3.982, -0.107, -8.615], [-5.999, 3.488, -8.635], [-1.855, 3.563, -8.619], [-8.035, -6.917, -8.585], [-2.05, 8.067, -7.889], [-3.97, -2.487, -7.866], [-3.948, 4.671, -7.845], [-5.982, 1.113, -7.796], [-1.986, 1.204, -7.778], [-8.019, 4.632, -7.772], [-7.859, -2.276, -7.755], [-8.027, -2.317, -5.325], [-2.007, 8.11, -5.325], [-6.02, 1.158, -5.325], [-8.027, 4.634, -5.325], [-2.007, 1.158, -5.325], [-4.013, 4.634, -5.325], [-4.013, -2.317, -5.325], [-6.02, -1.158, -4.506], [-8.027, 2.317, -4.506], [-4.013, 2.317, -4.506], [-6.02, 5.793, -4.506], [-8.027, -4.634, -4.506], [-2.007, 5.793, -4.506], [-2.007, -1.158, -4.506], [-6.02, -1.158, -2.048], [-8.027, 2.317, -2.048], [-4.013, 2.317, -2.048], [-6.02, 5.793, -2.048], [-8.027, -4.634, -2.048], [-2.007, 5.793, -2.048], [-2.007, -1.158, -2.048], [-4.013, 0.0, -1.229], [-6.02, 3.476, -1.229], [-2.007, 3.476, -1.229], [-4.013, 6.951, -1.229], [-6.02, -3.476, -1.229], [-8.027, 0.0, -1.229], [-2.007, 10.427, -1.229], [-4.013, 0.0, 1.229], [-6.02, 3.476, 1.229], [-2.007, 3.476, 1.229], [-4.013, 6.951, 1.229], [-6.02, -3.476, 1.229], [-8.027, 0.0, 1.229], [0.0, 0.0, 1.229], [-2.007, 1.158, 2.048], [-4.013, 4.634, 2.048], [-8.027, -2.317, 2.048], [-2.007, 8.11, 2.048], [-4.013, -2.317, 2.048], [-6.02, 1.158, 2.048], [-8.027, 4.634, 2.048], [-2.007, 1.158, 4.506], [-4.013, 4.634, 4.506], [-8.027, -2.317, 4.506], [-2.007, 8.11, 4.506], [-4.013, -2.317, 4.506], [-6.02, 1.158, 4.506], [-8.027, 4.634, 4.506], [-8.027, -4.634, 5.325], [-2.007, 5.793, 5.325], [-6.02, -1.158, 5.325], [-8.027, 2.317, 5.325], [-2.007, -1.158, 5.325], [-4.013, 2.317, 5.325], [-6.02, 5.793, 5.325], [-8.004, 2.203, 7.728], [-2.128, -1.215, 7.799], [-6.027, -1.282, 7.803], [-8.025, -4.57, 7.798], [-2.064, 5.697, 7.808], [-6.121, 5.79, 7.798], [-4.0, 2.262, 7.88], [-0.065, -0.004, 8.348], [-8.051, -0.116, 8.546], [-4.079, 6.873, 8.602], [-6.011, 3.501, 8.692], [-4.11, -0.082, 8.774], [-1.982, 3.443, 8.859], [-6.042, -3.514, 8.906], [-8.297, 3.242, 10.038], [-2.629, 8.367, 10.085], [-5.061, 6.739, 10.875], [-8.369, 0.749, 10.853], [-4.246, -1.437, 11.09], [-5.39, 4.196, 11.14], [-8.642, -3.219, 11.153], [-4.666, 1.367, 11.204], [-0.184, 0.665, 11.266], [-6.15, -3.041, 11.358], [-2.256, 1.894, 11.91], [-2.849, 4.638, 11.972], [-6.437, -0.392, 12.05], [-7.54, 4.902, 12.158], [-6.879, 2.286, 12.146], [-1.904, -0.899, 12.223], [-3.054, 7.124, 12.251], [-8.809, 0.574, 13.281], [-7.871, -4.615, 13.245], [-8.378, -2.003, 13.266], [-4.517, 2.822, 13.317], [-4.108, 0.163, 13.341], [-3.878, -2.508, 13.351], [-9.415, 3.141, 13.334], [-5.139, 5.411, 13.381], [-1.656, 0.673, 14.434], [-2.137, 3.248, 14.421], [-6.895, 3.653, 14.48], [-5.981, -1.506, 14.464], [-6.363, 1.088, 14.485], [-2.63, 5.835, 14.496], [-5.461, -4.213, 14.485], [-3.155, 8.418, 14.543], [-8.16, -0.623, 15.644], [-4.388, 4.163, 15.676], [-7.666, -3.233, 15.604], [-3.882, 1.563, 15.652], [-7.156, -5.844, 15.631], [-3.377, -1.05, 15.655], [-8.636, 1.976, 15.654], [-4.888, 6.774, 15.685], [-5.753, -0.154, 16.737], [-1.979, 4.616, 16.744], [-5.261, -2.768, 16.718], [-1.476, 2.016, 16.729], [-6.756, 5.051, 16.749], [-0.97, -0.584, 16.752], [-6.239, 2.453, 16.772], [-2.474, 7.233, 16.77], [-4.221, 5.548, 17.934], [-8.485, 3.375, 17.929], [-3.713, 2.924, 17.942], [-7.989, 0.77, 17.925], [-3.207, 0.341, 17.922], [-7.494, -1.871, 17.892], [-2.704, -2.265, 17.94], [-6.984, -4.462, 17.906], [-1.719, 6.017, 19.068], [-5.961, 3.856, 19.118], [-1.211, 3.405, 19.072], [-5.458, 1.254, 19.101], [-0.691, 0.816, 19.093], [-4.961, -1.366, 19.045], [-2.2, 8.635, 19.094], [-6.46, 6.455, 19.08], [-7.33, -0.48, 20.145], [-3.573, 4.334, 20.203], [-6.823, -3.079, 20.183], [-3.058, 1.715, 20.238], [-8.303, 4.753, 20.23], [-2.557, -0.873, 20.218], [-7.814, 2.154, 20.222], [-4.066, 6.934, 20.219]]}, "structure_relaxed_in_r2scan": {"lattice_angstrom": [[-2.007, 10.427, 0.0], [-8.027, -6.951, 0.0], [3.658, -2.311, 35.618]], "species": ["V", "V", "V", "V", "V", "V", "V", "V", "Pd", "Pd", "Pd", "Pd", "Pd", "Pd", "Pd", "Pd", "Ge", "Ge", "Ge", "Pd", "Pd", "Pd", "Pd", "Pd", "Ge", "Ge", "Ge", "Ge", "Pd", "Pd", "Pd", "Pd", "Pd", "Ge", "Ge", "Ge", "Ge", "Ge", "Ge", "Ge", "Ge", "Ge", "Ge", "Ge", "Ge", "Ge", "Ge", "Ge", "Ge", "Ge", "Ge", "Ge", "Ge", "Ge", "Ge", "Ge", "Ge", "Ge", "Ge", "Ge", "Ge", "Ge", "Ge", "Ge", "Ge", "Ge", "Ge", "Ge", "Ge", "Ge", "Ge", "Ge", "Ge", "Ge", "Ge", "Ge", "Ge", "Ge", "Ge", "Ge", "Ge", "Ge", "Ge", "Ge", "Ge", "Ge", "Ge", "Ge", "Ge", "Ge", "Ge", "Ge", "Ge", "Ge", "Ge", "Ge", "Ge", "Ge", "Ge", "Ge", "Ge", "Ge", "Ge", "Ge", "Ge", "Ge", "Ge", "Ge", "Ge", "Ge", "Ge", "Ge", "Ge", "Ge", "Ge", "Ge", "Ge", "Pd", "Pd", "Pd", "Ge", "Ge", "Ge", "Ge", "Ge", "Ge", "Pd", "Pd", "Pd", "Pd", "Pd", "Pd", "Pd", "Ge", "Pd", "Pd", "Pd", "Pd", "Pd", "Pd", "Pd", "Pd", "V", "V", "V", "V", "V", "V", "V", "V", "Pd", "Pd", "Pd", "Pd", "Pd", "Pd", "Pd", "Pd", "Pd", "Pd", "Pd", "Pd", "Pd", "Pd", "Pd", "Pd", "V", "V", "V", "V", "V", "V", "V", "V", "Pd", "Pd", "Pd", "Pd", "Pd", "Pd", "Pd", "Pd", "Pd", "Pd", "Pd", "Pd", "Pd", "Pd", "Pd", "Pd"], "cartesian_positions_angstrom": [[-4.788, 7.067, -14.298], [-8.0, -0.273, -14.349], [-8.51, 2.319, -14.303], [-3.212, -0.704, -14.293], [-3.721, 1.909, -14.259], [-4.227, 4.506, -14.241], [-6.981, -5.453, -14.188], [-7.477, -2.914, -14.153], [-0.711, -0.268, -13.138], [-6.603, 5.451, -13.087], [-5.435, 0.278, -13.082], [-5.052, -2.378, -13.079], [-2.341, 7.56, -13.096], [-1.77, 4.995, -13.047], [-5.922, 2.845, -12.936], [-1.221, 2.389, -12.949], [-2.58, -2.054, -12.115], [-8.079, 1.028, -12.1], [-3.559, 3.218, -12.014], [-8.326, 3.501, -11.829], [-7.28, -1.368, -11.846], [-4.13, 5.754, -11.716], [-2.981, 0.54, -11.716], [-6.848, -4.137, -11.466], [-0.44, 0.947, -10.99], [-4.946, -0.842, -10.939], [-0.952, 4.002, -10.908], [-6.202, 4.5, -10.894], [-4.257, -3.302, -10.58], [-1.523, 6.5, -10.624], [-2.817, 8.922, -10.499], [-6.402, 1.293, -10.377], [-3.825, 2.286, -9.714], [-3.99, 6.94, -9.028], [-6.061, -3.571, -8.842], [-8.061, 0.008, -8.685], [-3.994, -0.061, -8.617], [-5.979, 3.516, -8.59], [-1.883, 3.572, -8.58], [-8.036, -6.896, -8.576], [-2.056, 8.101, -7.86], [-3.992, -2.445, -7.861], [-3.94, 4.736, -7.827], [-6.007, 1.113, -7.788], [-1.986, 1.215, -7.778], [-8.017, 4.649, -7.768], [-7.871, -2.275, -7.762], [-8.027, -2.317, -5.325], [-2.007, 8.11, -5.325], [-6.02, 1.158, -5.325], [-8.027, 4.634, -5.325], [-2.007, 1.158, -5.325], [-4.013, 4.634, -5.325], [-4.013, -2.317, -5.325], [-6.02, -1.158, -4.506], [-8.027, 2.317, -4.506], [-4.013, 2.317, -4.506], [-6.02, 5.793, -4.506], [-8.027, -4.634, -4.506], [-2.007, 5.793, -4.506], [-2.007, -1.158, -4.506], [-6.02, -1.158, -2.048], [-8.027, 2.317, -2.048], [-4.013, 2.317, -2.048], [-6.02, 5.793, -2.048], [-8.027, -4.634, -2.048], [-2.007, 5.793, -2.048], [-2.007, -1.158, -2.048], [-4.013, 0.0, -1.229], [-6.02, 3.476, -1.229], [-2.007, 3.476, -1.229], [-4.013, 6.951, -1.229], [-6.02, -3.476, -1.229], [-8.027, 0.0, -1.229], [-2.007, 10.427, -1.229], [-4.013, 0.0, 1.229], [-6.02, 3.476, 1.229], [-2.007, 3.476, 1.229], [-4.013, 6.951, 1.229], [-6.02, -3.476, 1.229], [-8.027, 0.0, 1.229], [0.0, 0.0, 1.229], [-2.007, 1.158, 2.048], [-4.013, 4.634, 2.048], [-8.027, -2.317, 2.048], [-2.007, 8.11, 2.048], [-4.013, -2.317, 2.048], [-6.02, 1.158, 2.048], [-8.027, 4.634, 2.048], [-2.007, 1.158, 4.506], [-4.013, 4.634, 4.506], [-8.027, -2.317, 4.506], [-2.007, 8.11, 4.506], [-4.013, -2.317, 4.506], [-6.02, 1.158, 4.506], [-8.027, 4.634, 4.506], [-8.027, -4.634, 5.325], [-2.007, 5.793, 5.325], [-6.02, -1.158, 5.325], [-8.027, 2.317, 5.325], [-2.007, -1.158, 5.325], [-4.013, 2.317, 5.325], [-6.02, 5.793, 5.325], [-8.016, 2.199, 7.735], [-2.148, -1.194, 7.81], [-6.03, -1.275, 7.793], [-8.02, -4.562, 7.782], [-2.07, 5.696, 7.787], [-6.134, 5.786, 7.821], [-4.001, 2.264, 7.882], [-0.078, 0.011, 8.35], [-8.054, -0.128, 8.518], [-4.07, 6.881, 8.572], [-6.002, 3.494, 8.738], [-4.13, -0.061, 8.784], [-1.96, 3.442, 8.814], [-6.057, -3.501, 8.884], [-8.324, 3.19, 10.008], [-2.643, 8.312, 10.066], [-5.074, 6.732, 10.846], [-8.4, 0.698, 10.851], [-4.244, -1.425, 11.11], [-5.336, 4.164, 11.197], [-8.673, -3.227, 11.141], [-4.67, 1.347, 11.202], [-0.141, 0.705, 11.29], [-6.157, -3.051, 11.329], [-2.265, 1.884, 11.928], [-2.85, 4.624, 11.959], [-6.452, -0.394, 12.022], [-7.523, 4.889, 12.118], [-6.894, 2.269, 12.119], [-1.874, -0.874, 12.193], [-3.091, 7.118, 12.248], [-8.816, 0.579, 13.272], [-7.853, -4.61, 13.228], [-8.376, -2.004, 13.249], [-4.507, 2.806, 13.306], [-4.101, 0.146, 13.321], [-3.857, -2.513, 13.309], [-9.382, 3.146, 13.342], [-5.139, 5.414, 13.366], [-1.641, 0.674, 14.407], [-2.126, 3.249, 14.44], [-6.886, 3.675, 14.461], [-5.955, -1.537, 14.452], [-6.357, 1.06, 14.467], [-2.61, 5.846, 14.479], [-5.449, -4.19, 14.47], [-3.115, 8.428, 14.535], [-8.166, -0.63, 15.627], [-4.39, 4.165, 15.658], [-7.687, -3.243, 15.607], [-3.896, 1.556, 15.637], [-7.16, -5.836, 15.623], [-3.38, -1.058, 15.631], [-8.638, 1.972, 15.646], [-4.894, 6.778, 15.669], [-5.748, -0.158, 16.739], [-1.985, 4.613, 16.746], [-5.269, -2.776, 16.724], [-1.488, 2.011, 16.734], [-6.754, 5.048, 16.745], [-0.97, -0.587, 16.749], [-6.241, 2.449, 16.766], [-2.474, 7.229, 16.768], [-4.23, 5.537, 17.922], [-8.485, 3.378, 17.924], [-3.732, 2.932, 17.933], [-7.998, 0.772, 17.93], [-3.219, 0.34, 17.91], [-7.5, -1.868, 17.886], [-2.72, -2.263, 17.931], [-6.999, -4.462, 17.911], [-1.726, 6.019, 19.076], [-5.978, 3.855, 19.111], [-1.225, 3.411, 19.075], [-5.477, 1.249, 19.101], [-0.709, 0.816, 19.09], [-4.967, -1.366, 19.05], [-2.215, 8.639, 19.096], [-6.478, 6.448, 19.072], [-7.33, -0.481, 20.156], [-3.577, 4.332, 20.202], [-6.837, -3.082, 20.188], [-3.062, 1.716, 20.237], [-8.322, 4.746, 20.243], [-2.57, -0.868, 20.23], [-7.831, 2.152, 20.234], [-4.075, 6.942, 20.208]]}}], "notes_on_the_results": {"notes": ["at hole barriers under 0.02 eV the Fermi level is inside r²SCAN's own valence band, whose holes may hold the barrier up", "in all of its cells the two crystals have mixed, so the interface isn't abrupt: the barrier there is that of the mixed layer found, and not of the contact's own crystal and face, and the interface energy includes the heat of that reaction, as far as this thin cell and short search let it go", "the search could add or remove atoms at the chemical potentials given, as if from a reservoir, and the interface energy includes what that gained; had the two crystals been their only source, with pure elements left over, the same cells would give 0.43 J/m², or less if those elements reacted in turn"]}, "run_times": ["structure search with the learned potential PET-MAD, 8 runs (103 to 195 atoms): 522 to 1,464 s each on 16 vCPUs (AMD EPYC, Intel Xeon).", "r²SCAN relaxation in our DFT code, 2 runs (190 to 195 atoms): 256 to 388 s each on 60 vCPUs (Intel Xeon).", "r²SCAN single point in our DFT code (195 atoms): 713 s on 60 vCPUs (AMD EPYC).", "r²SCAN relaxation in our DFT code, 2 runs (109 to 110 atoms): 195 to 238 s each on 16 vCPUs (Intel Xeon).", "r²SCAN single point in our DFT code, 2 runs (109 to 110 atoms): 180 to 194 s each on 16 vCPUs (AMD EPYC).", "r²SCAN single point in our DFT code (190 atoms): 326 s on 60 vCPUs (AMD EPYC)."]}